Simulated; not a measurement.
{"material": "amorphous SiO₂/largely crystalline HfO₂ with an oxide layer of 50% Ba and 50% Bi", "family": "dipole layers between amorphous silica and largely crystalline hafnia", "design": {"dopant": "Ba", "codopant": "Bi", "share": 50}, "added_cations_1e14_per_cm2": {"Ba": 3.63, "Bi": 3.63}, "method": "Learned potentials made this structure. NEP89 quenched the two films, and PET-MAD relaxed them, and then, with every mass set to 25 u, melted the middle of the stack at 5000 K, held it at 3200 K for 4.5 ps, cooled it to 1400 K in 9 ps and then to 100 K, and relaxed it. r²SCAN at 500 eV (PAW, Γ point, dipole correction) then relaxed it for up to 12 steps, towards 0.12 eV/Å. Atoms tagged 0 stayed where the potentials put them, and those tagged 2 moved as one body. The undoped stacks' and crystalline oxides' values were calculated beforehand in the DFT code, with the same PAW files. A threshold shift is the vacuum step of a blank, which is the same stack with a layer of HfO₂, less this stack's.", "check_against_measurements": "This method missed its check: for six elements, differences between mean shifts were 0.32 V off, where 0.25 was allowed and predicting no change gives 0.44. That supports a large change's direction, and not its size. The other quantities are unchecked. No measured shift was compared for Ba. No measured shift was compared for Bi.", "limits": "There is no silicon channel, gate metal or fixed charge, and the layer was put at the interface by hand. The potentials have no explicit long-range electrostatics. PET-MAD's energies favour large dipoles more than r²SCAN's do, so it probably exaggerates differences between layers. The slab's free faces can set its gap. The melt's height is fixed by an assumed volume for each oxide, which the added thickness mostly repeats.", "note": "This is one small glass. Its step scatters from glass to glass by 0.6 to 1.2 V, depending on the layer, so only the mean of many is a prediction. A state's shares are as the DFT code divides it among the atoms, and another division would give other shares.", "zero_of_the_shifts": "The blank only adds HfO₂ to HfO₂, which should shift nothing, yet its vacuum step lies 0.26 ± 0.05 V from that of the stack with no layer, for an unknown cause. So the zero of these shifts is unsure by about that much, and those from the blank were mostly more negative than the measured ones.", "threshold_shift_of_all_cells_V": {"mean": -1.156, "standard_error": 0.077, "cells": 127, "mean_from_the_stack_with_no_layer": -0.893}, "r2SCAN": {"vacuum_step_hafnia_less_silica_eV": -0.656, "slab_gap_eV": 3.997, "highest_filled_state_shares": {"O": 0.95, "Si": 0.0, "Hf": 0.05, "Ba": 0.0, "Bi": 0.0}, "lowest_empty_state_shares": {"O": 0.45, "Si": 0.01, "Hf": 0.1, "Ba": 0.01, "Bi": 0.42}, "threshold_shift_V": -0.294, "largest_force_left_eV_per_angstrom": 0.1, "dopants": {"Ba": {"effective_coordination_number": 5.52, "oxygen_bond_angstrom": 2.718, "share_of_its_oxygens_on_Si": 0.65, "share_of_its_oxygens_on_Hf": 0.43}, "Bi": {"effective_coordination_number": 3.7, "oxygen_bond_angstrom": 2.188, "share_of_its_oxygens_on_Si": 0.53, "share_of_its_oxygens_on_Hf": 0.4}}, "Si_O_Si_bridges": 41, "oxygens_on_one_Si": 14, "O_O_bonds": 0}, "structure_from_the_learned_potentials": {"cell_angstrom": [10.5, 10.5, 30.0], "elements": "O O O O Si O O Si O O O Si O O Si O O Si O O O O O O O O O O Si O Si O Si O O Si O Si O O O O Si O Si O O Si O O Si Si Si O O Si O O O O O Si Si O Si Si O Si Si Si O O O O O O O O O O Hf Hf Hf Hf Hf O Hf O O Hf Hf O O O O O O O O Hf O O O Hf Hf O Hf O O Hf Hf O Hf O O Hf O O O O O O Hf O O Hf Hf Hf O O Hf Hf Hf O Hf O O O O O O O O O Ba Bi O Ba O O O O Bi O Ba O Ba Bi O Bi O O", "tags": "010000101011000010001100101101100111011101101010101010001111111000110110212121212221211122121222221122121221111222212111122112112111222211111221111111111111111111", "positions_angstrom": [[1.927, 1.31, 7.87], [8.296, 9.474, 12.847], [3.949, 4.829, 6.099], [0.362, 1.265, 5.749], [1.901, 1.433, 6.237], [4.692, 8.739, 5.614], [5.982, 9.411, 16.517], [2.369, 4.428, 6.228], [4.288, 8.046, 18.912], [0.579, 6.617, 7.672], [0.678, 9.285, 12.307], [5.357, 6.875, 13.019], [9.398, 4.539, 7.45], [5.057, 4.369, 8.299], [8.849, 8.543, 6.294], [2.846, 0.21, 5.722], [2.213, 5.761, 17.537], [0.757, 1.27, 8.986], [10.086, 7.746, 5.573], [2.122, 8.178, 6.094], [8.998, 1.126, 11.671], [6.614, 7.155, 11.997], [7.41, 8.107, 5.661], [7.438, 3.297, 8.675], [5.471, 2.538, 10.176], [5.612, 6.641, 6.908], [4.645, 7.8, 9.626], [2.861, 5.546, 9.995], [5.364, 5.053, 6.868], [8.491, 5.341, 12.008], [2.699, 2.454, 12.526], [6.166, 9.104, 7.733], [8.04, 3.655, 7.198], [2.33, 3.806, 11.692], [0.357, 5.012, 9.801], [8.706, 8.27, 9.474], [9.86, 1.13, 8.182], [9.175, 2.259, 15.995], [1.459, 1.472, 12.719], [1.184, 2.667, 9.794], [2.357, 2.89, 5.675], [7.924, 9.561, 10.141], [4.865, 8.655, 15.535], [6.804, 4.389, 6.387], [1.758, 4.225, 10.234], [1.598, 4.3, 7.684], [2.22, 8.103, 10.513], [5.981, 8.136, 6.425], [6.455, 0.691, 11.774], [1.528, 5.65, 5.474], [5.147, 1.138, 10.906], [9.491, 1.085, 6.594], [6.082, 3.794, 9.409], [8.904, 10.156, 6.143], [3.611, 9.394, 7.92], [0.962, 7.053, 6.155], [5.586, 5.472, 13.763], [10.154, 8.205, 10.194], [7.959, 6.875, 9.814], [0.982, 10.475, 9.926], [6.375, 4.893, 10.553], [7.901, 10.38, 11.586], [3.451, 7.032, 10.513], [8.875, 8.168, 7.868], [4.966, 9.235, 8.812], [0.256, 5.11, 8.188], [4.026, 6.882, 12.038], [7.399, 6.055, 11.091], [3.306, 9.262, 6.321], [0.942, 9.065, 10.731], [4.98, 10.482, 9.81], [8.444, 2.309, 6.374], [2.491, 6.398, 24.464], [9.473, 10.308, 20.895], [2.487, 1.149, 24.467], [7.35, 0.286, 18.587], [5.989, 8.838, 24.523], [10.028, 5.974, 18.389], [4.236, 1.188, 22.513], [4.851, 1.618, 15.563], [9.49, 5.027, 22.993], [4.239, 2.441, 24.097], [0.74, 7.69, 24.094], [5.992, 9.192, 19.105], [7.738, 7.691, 24.094], [7.846, 1.307, 16.072], [7.877, 6.82, 20.292], [0.75, 3.997, 19.256], [7.738, 1.191, 22.512], [0.74, 2.44, 24.095], [0.645, 6.063, 20.186], [2.49, 8.838, 24.526], [0.744, 10.144, 18.595], [0.741, 3.912, 22.706], [0.735, 1.189, 22.511], [2.49, 3.59, 24.524], [9.488, 6.395, 24.465], [7.736, 6.44, 22.51], [4.389, 5.247, 18.793], [0.716, 9.271, 20.385], [5.988, 6.397, 24.464], [9.49, 3.586, 24.518], [9.816, 7.684, 20.469], [2.492, 10.277, 22.998], [0.802, 1.631, 18.337], [5.989, 1.148, 24.467], [5.989, 5.027, 22.994], [10.43, 1.296, 16.487], [7.652, 8.137, 18.773], [4.36, 6.585, 20.389], [3.979, 1.004, 20.321], [7.739, 9.164, 22.707], [5.989, 10.277, 22.997], [9.49, 8.835, 24.518], [5.99, 3.589, 24.521], [7.984, 1.044, 20.328], [4.237, 6.438, 22.508], [5.375, 8.165, 14.055], [1.835, 7.655, 19.816], [9.365, 5.151, 20.845], [5.911, 5.32, 20.91], [4.239, 3.911, 22.707], [4.239, 7.689, 24.095], [9.61, 1.949, 19.297], [4.677, 0.372, 18.529], [7.74, 2.441, 24.095], [6.071, 1.122, 17.018], [2.782, 3.862, 19.054], [4.239, 9.162, 22.708], [2.536, 10.129, 20.908], [9.146, 3.995, 19.07], [6.009, 4.036, 19.252], [9.491, 10.276, 22.995], [0.743, 9.163, 22.708], [2.49, 5.026, 22.994], [7.739, 3.913, 22.706], [6.004, 0.067, 20.789], [10.385, 7.342, 15.733], [7.53, 2.978, 20.066], [6.039, 7.81, 20.658], [9.343, 2.739, 14.47], [9.49, 1.144, 24.467], [0.738, 6.438, 22.51], [4.457, 2.936, 20.01], [4.399, 4.602, 15.799], [0.319, 5.472, 16.496], [2.364, 2.806, 17.297], [7.337, 3.287, 12.985], [4.329, 7.265, 16.247], [3.173, 2.937, 13.998], [9.135, 3.514, 17.067], [3.891, 1.513, 11.841], [10.216, 0.515, 13.321], [7.548, 5.34, 18.88], [9.593, 7.327, 13.192], [2.258, 1.915, 19.72], [9.044, 9.265, 16.971], [2.693, 7.905, 17.486], [2.57, 5.255, 20.748], [2.854, 1.246, 15.424], [5.975, 3.066, 17.524], [3.518, 9.583, 15.492]]}, "structure_after_r2SCAN": {"cell_angstrom": [10.5, 10.5, 30.0], "elements": "O O O O Si O O Si O O O Si O O Si O O Si O O O O O O O O O O Si O Si O Si O O Si O Si O O O O Si O Si O O Si O O Si Si Si O O Si O O O O O Si Si O Si Si O Si Si Si O O O O O O O O O O Hf Hf Hf Hf Hf O Hf O O Hf Hf O O O O O O O O Hf O O O Hf Hf O Hf O O Hf Hf O Hf O O Hf O O O O O O Hf O O Hf Hf Hf O O Hf Hf Hf O Hf O O O O O O O O O Ba Bi O Ba O O O O Bi O Ba O Ba Bi O Bi O O", "tags": "010000101011000010001100101101100111011101101010101010001111111000110110212121212221211122121222221122121221111222212111122112112111222211111221111111111111111111", "positions_angstrom": [[1.927, 1.31, 7.87], [8.323, 9.285, 12.747], [3.949, 4.829, 6.099], [0.362, 1.265, 5.749], [1.901, 1.433, 6.237], [4.692, 8.739, 5.614], [5.672, 8.834, 16.518], [2.369, 4.428, 6.228], [3.925, 7.448, 18.74], [0.579, 6.617, 7.672], [0.821, 9.22, 12.237], [5.185, 6.685, 12.937], [9.398, 4.539, 7.45], [5.057, 4.369, 8.299], [8.849, 8.543, 6.294], [2.846, 0.21, 5.722], [1.922, 5.114, 17.283], [0.757, 1.27, 8.986], [10.086, 7.746, 5.573], [2.122, 8.178, 6.094], [8.882, 1.016, 11.62], [6.443, 7.09, 11.966], [7.41, 8.107, 5.661], [7.438, 3.297, 8.675], [5.527, 2.501, 10.229], [5.612, 6.641, 6.908], [4.647, 7.778, 9.595], [2.86, 5.485, 9.864], [5.364, 5.053, 6.868], [8.441, 5.366, 12.04], [2.555, 2.398, 12.458], [6.166, 9.104, 7.733], [8.04, 3.655, 7.198], [2.322, 3.826, 11.672], [0.349, 5.008, 9.804], [8.661, 8.251, 9.468], [9.86, 1.13, 8.182], [8.826, 1.705, 15.878], [1.215, 1.545, 12.402], [1.18, 2.672, 9.763], [2.357, 2.89, 5.675], [7.807, 9.509, 10.092], [4.514, 8.208, 15.512], [6.804, 4.389, 6.387], [1.759, 4.209, 10.198], [1.598, 4.3, 7.684], [2.179, 8.03, 10.321], [5.981, 8.136, 6.425], [6.355, 0.549, 11.818], [1.528, 5.65, 5.474], [5.098, 1.099, 10.926], [9.491, 1.085, 6.594], [6.073, 3.768, 9.41], [8.904, 10.156, 6.143], [3.611, 9.394, 7.92], [0.962, 7.053, 6.155], [5.43, 5.249, 13.608], [10.106, 8.226, 10.189], [7.937, 6.853, 9.83], [0.988, 10.451, 9.876], [6.373, 4.863, 10.545], [7.816, 10.256, 11.574], [3.418, 6.976, 10.395], [8.875, 8.168, 7.868], [4.966, 9.235, 8.812], [0.256, 5.11, 8.188], [3.87, 6.76, 11.942], [7.343, 6.059, 11.11], [3.306, 9.262, 6.321], [0.958, 9.031, 10.65], [4.936, 10.492, 9.784], [8.444, 2.309, 6.374], [2.14, 5.746, 24.293], [9.129, 9.665, 20.72], [2.136, 0.497, 24.296], [7.024, -0.312, 18.424], [5.637, 8.186, 24.352], [9.719, 5.369, 18.229], [3.884, 0.536, 22.342], [4.601, 1.016, 15.34], [9.138, 4.375, 22.822], [3.888, 1.79, 23.926], [0.389, 7.038, 23.924], [5.651, 8.577, 18.908], [7.386, 7.039, 23.923], [7.523, 0.731, 15.919], [7.53, 6.205, 20.131], [0.429, 3.353, 19.02], [7.387, 0.539, 22.341], [0.388, 1.788, 23.924], [0.307, 5.418, 20.033], [2.138, 8.187, 24.355], [0.383, 9.498, 18.442], [0.389, 3.26, 22.536], [0.384, 0.538, 22.34], [2.138, 2.938, 24.353], [9.136, 5.743, 24.294], [7.385, 5.789, 22.339], [4.057, 4.638, 18.624], [0.367, 8.618, 20.237], [5.636, 5.745, 24.294], [9.138, 2.934, 24.347], [9.482, 7.034, 20.329], [2.14, 9.625, 22.827], [0.471, 0.974, 18.212], [5.637, 0.496, 24.296], [5.637, 4.375, 22.823], [10.099, 0.761, 16.346], [7.34, 7.538, 18.62], [3.997, 5.976, 20.212], [3.643, 0.378, 20.166], [7.387, 8.512, 22.536], [5.638, 9.625, 22.826], [9.138, 8.183, 24.347], [5.638, 2.937, 24.35], [7.64, 0.413, 20.172], [3.885, 5.786, 22.337], [5.075, 7.923, 14.014], [1.514, 6.998, 19.68], [9.034, 4.5, 20.678], [5.549, 4.695, 20.751], [3.887, 3.26, 22.536], [3.887, 7.037, 23.924], [9.28, 1.326, 19.147], [4.357, -0.193, 18.38], [7.388, 1.79, 23.924], [5.744, 0.572, 16.883], [2.466, 3.228, 18.875], [3.888, 8.51, 22.537], [2.183, 9.496, 20.734], [8.808, 3.366, 18.916], [5.676, 3.422, 19.123], [9.139, 9.625, 22.824], [0.391, 8.511, 22.537], [2.138, 4.375, 22.824], [7.387, 3.261, 22.535], [5.662, -0.569, 20.624], [10.245, 6.835, 15.631], [7.188, 2.343, 19.905], [5.688, 7.174, 20.461], [9.06, 2.263, 14.381], [9.138, 0.493, 24.296], [0.387, 5.786, 22.339], [4.129, 2.305, 19.849], [4.261, 4.21, 15.68], [0.009, 4.894, 16.333], [2.122, 2.074, 17.116], [7.282, 3.208, 12.805], [3.99, 6.757, 16.081], [2.928, 2.721, 13.994], [8.723, 2.956, 16.925], [3.796, 1.492, 11.79], [10.165, 0.419, 13.222], [7.214, 4.731, 18.734], [9.915, 7.166, 13.052], [1.923, 1.304, 19.567], [8.665, 8.688, 16.783], [2.308, 7.324, 17.317], [2.228, 4.582, 20.566], [2.583, 0.846, 15.272], [5.635, 2.5, 17.365], [3.156, 9.112, 15.626]]}, "run_times": ["melt and quench of 2 cells with the learned potential PET-MAD, 64 runs (162 atoms): 2,281 to 5,493 s each on 4 vCPUs (AMD EPYC, Intel Xeon).", "r²SCAN relaxation, 128 runs (162 atoms): 98 to 1,058 s each on 16 vCPUs (AMD EPYC, Intel Xeon).", "HSE06 single point, 4 runs (162 atoms): 398 to 1,083 s each on 16 vCPUs (AMD EPYC, Intel Xeon)."]}